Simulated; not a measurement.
{"formula": "KLaMnWO6", "space_group": "P2_1", "property": "relaxed structure and formation energy", "method": {"name": "r²SCAN+U (U = 1.7 eV on Mn and 3 eV on W)", "program": "dft", "known_error": "On oxides and halides with a U in our tests, it missed measured formation enthalpies by 0.03 eV per atom and volumes by 1% on average. Its competing phases and elements may have used any of our builds. Put on one zero, their energies agreed within 0.13 meV per atom in nine of ten, but about one magnetic run in fifty ended in another state."}, "notes": ["A learned potential took the relaxation's first steps, and DFT finished it. No distortion of lower symmetry was looked for, except any that an order of spins or orbitals brings, so the crystal may be unstable against one.", "The values with spin–orbit coupling rest on a further run, with no atom moved and the spins started along c. All the others leave it out.", "The hull is built from a list of measured and predicted phases of these elements, in the same method. Most of those were relaxed by a learned potential and then loosely by DFT, which in a few left the potential's cell as it was.", "The energies of the metals with a U, and of O₂, F₂ and Cl₂, each have a shift that is fitted to measured formation enthalpies.", "A label such as O1 counts that element's sites, in the structure's order.", "The formation energy is relative to bcc K, double hcp La, Mn's fitted energy, W's fitted energy and O₂'s fitted energy.", "Its gap is called direct or indirect in the zone of the magnetic cell, which is twice as large as the crystal's primitive cell and folds its bands.", "The formation energy isn't corrected for spin–orbit coupling.", "In our tests on oxides of divalent Mn or Ni, the gap in r²SCAN with a U was mostly too narrow, by up to 1.8 eV.", "r²SCAN+U can choose the wrong magnetic order, or give one to a crystal that really has none."], "caution": "Some of these results are doubtful; see the notes after them.", "structure": {"cell": {"a": 5.666, "b": 5.655, "c": 8.153, "beta": 90.43}, "sites": [["K", "2a", 0.2416, 0, 0], ["La", "2a", 0.2467, 0.9657, 0.4992], ["Mn", "2a", 0.2558, 0.4869, 0.7571], ["W", "2a", 0.2441, 0.4912, 0.2463], ["O", "2a", 0.0095, 0.7794, 0.754], ["O", "2a", 0.043, 0.7581, 0.2438], ["O", "2a", 0.1806, 0.5067, 0.4947], ["O", "2a", 0.2926, 0.4888, 0.024], ["O", "2a", 0.4651, 0.2392, 0.3029], ["O", "2a", 0.4952, 0.2078, 0.6962]], "relaxed_in": "r²SCAN+U (U = 1.7 eV on Mn and 3 eV on W)", "before_relaxation": {"source": "a calculated one from the Alexandria database", "space_group": "P2_1", "cell": {"a": 5.726, "b": 5.757, "c": 8.258, "beta": 90.41}, "sites": [["K", "2a", 0.2427, 0, 0.0008], ["La", "2a", 0.249, 0.9507, 0.5002], ["Mn", "2a", 0.2545, 0.4826, 0.7579], ["W", "2a", 0.2428, 0.4881, 0.25], ["O", "2a", 0.0226, 0.7863, 0.7538], ["O", "2a", 0.0507, 0.7641, 0.2433], ["O", "2a", 0.1758, 0.5093, 0.4947], ["O", "2a", 0.293, 0.4822, 0.0254], ["O", "2a", 0.4568, 0.2282, 0.3063], ["O", "2a", 0.4881, 0.1972, 0.6933]]}}, "values": {"formation_energy_eV_per_atom": -2.706, "energy_above_hull_meV_per_atom": 0, "band_gap_eV": 2.46, "gap_is_direct": false, "least_direct_gap_eV": 2.49, "density_g_per_cm3": 6.52, "volume_Å3_per_atom": 13.06, "magnetic_order": "antiferromagnetic", "kind_of_order_is_decided_in_this_method": true, "net_moment_μB_per_formula_unit": 0.0, "band_gap_with_spin_orbit_eV": 2.42, "dimensions_of_bonding": 3, "is_polar": true, "nearest_neighbours_Å": {"W–O": 1.83, "Mn–O": 2.13, "La–O": 2.43, "K–O": 2.65}, "neighbours": {"K": "10 O at 2.65 to 3.10 Å [2 more O at 3.32 to 3.33 Å]", "La": "11 O (8 at 2.43 to 2.70 and 3 at 3.08 to 3.14 Å) [1 more O at 3.25 Å]", "Mn": "6 O at 2.13 to 2.19 Å [MnO₆ octahedron, angles 80 to 100°]", "W": "6 O at 1.83 to 2.06 Å [WO₆ octahedron, uneven bonds, angles 82 to 97°]", "O1 and O2": "1 W at 1.87 to 1.89 Å, 1 Mn at 2.13 to 2.16 Å (W–O–Mn 164 to 170°), 2 K at 2.67 to 2.94 Å and 2 La (1 at 2.65 to 2.70 and 1 at 3.08 to 3.14 Å)", "O3": "1 W at 2.06 Å, 1 Mn at 2.18 Å and 3 La (1 at 2.43, 1 at 2.62 and 1 at 3.08 Å)", "O4": "1 W at 1.83 Å, 1 Mn at 2.19 Å (W–O–Mn 166°) and 4 K at 2.65 to 3.03 Å", "O5 and O6": "1 W at 1.95 to 1.97 Å, 1 Mn at 2.14 to 2.19 Å (W–O–Mn 151 to 153°), 2 La at 2.53 to 2.62 Å and 1 K at 3.08 to 3.10 Å"}, "shortest_distances_of_other_pairs_Å": {"La–W": 3.38, "K–Mn": 3.39, "K–W": 3.39, "La–Mn": 3.43, "K–K": 3.94, "La–La": 3.98, "Mn–W": 3.98}, "lowest_mixture_of_other_formulas": [{"formula": "La2WO6", "space_group": "P2_12_12_1", "share_of_atoms": 0.45, "formation_energy_eV_per_atom": -3.272, "structure_is_from": "the Materials Project"}, {"formula": "K2WO4", "space_group": "C2/m", "share_of_atoms": 0.35, "formation_energy_eV_per_atom": -2.314, "structure_is_from": "the Materials Project"}, {"formula": "MnO", "space_group": "Fm-3m", "share_of_atoms": 0.2, "formation_energy_eV_per_atom": -1.97, "structure_is_from": "the Materials Project"}], "energy_above_that_mixture_meV_per_atom": -29}, "notes_on_the_results": {"notes": ["Through its 11 O, La shares faces with 2 La, 3 Mn and 3 W, edges with 2 La, 1 Mn and 1 W, and corners with 2 La. Through its 6 O, Mn shares faces with 3 La, an edge with 1 La, and corners with 6 W. Through its 6 O, W shares faces with 3 La, an edge with 1 La, and corners with 6 Mn. That count leaves out K.", "Another structure of this formula, one from the Materials Project in space group F-43m, lies 102 meV per atom above the crystal.", "In rougher runs, whose k-points may differ, another magnetic order lies only 1.8 meV per Mn above the one that is given, and has a gap in r²SCAN+U that is about 0.4 eV narrower.", "Occupations of the d shells' natural orbitals, out of 1 for each spin, with U = 1.7 eV on Mn and 3 eV on W: Mn, majority 0.99 × 3, 0.98 × 2 and minority 0.09 × 2, 0.03 × 3; W, 0.40 × 2, 0.35, 0.34, 0.33 in both spins."]}, "run_times": {"relaxation_and_ground_state": ["The learned potential PET-OMat, first guess at the structure, which DFT may not use (20 atoms): 7 s on 4 vCPUs (Intel Xeon).", "r²SCAN+U single point, 5 runs (20 atoms, spin-polarised): from 17 s (24 k-points, light settings) to 38 s (36 k-points) on 4 vCPUs (Intel Xeon), summing to 1.9 min.", "r²SCAN+U single point, 11 runs (spin-polarised): from 15 s (40 atoms, 12 k-points, light settings) to 77 s (40 atoms, 80 k-points) on 16 vCPUs (Intel Xeon), summing to 6.6 min.", "r²SCAN+U relaxation (20 atoms, 36 k-points, spin-polarised, 7 steps): 34 s on 16 vCPUs (Intel Xeon).", "r²SCAN+U single point with band energies, 3 runs (40 atoms, spin-polarised): from 33 s (12 k-points, bands at 14 k-points) to 3.8 min (80 k-points, bands at 73 k-points) on 16 vCPUs (Intel Xeon), summing to 5.8 min.", "r²SCAN+U+SOC single point with band energies (40 atoms, 12 k-points, bands at 14 k-points): 47 s on 16 vCPUs (AMD EPYC).", "Together these used 3.8 vCPU-hours."]}}